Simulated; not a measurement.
{"property": "XPS core-level shifts at a defect", "host": "rutile GeO₂", "formula": "GeO2", "space_group": "P4_2/mnm", "defect": "Sb on a site of Ge next to a vacancy of Ge", "symbol": "Sb_Ge–v_Ge(-3)", "charge": -3, "series": ["Core-level shifts of Sb in rutile GeO₂", "Core-level shifts of the host's atoms around a guest on a site of Ge next to a vacancy of Ge in rutile GeO₂"], "method": "Every value is calculated by DFT, and not measured, in the plane-wave PAW program VASP 6.6.1. The cell has 144 sites, on a lattice from r²SCAN in our DFT code, with one mean-value k-point, a cutoff of 410 eV, a finer grid for the density than usual and the PAW files Ge_d_GW, O and Sb_d_GW. The start is the lowest state of this charge in an earlier search of many sites, shapes and spins, in r²SCAN and HSE06. Its relaxation is in the meta-GGA r²SCAN, as a closed shell. That state's bonds, charges and core levels are used to choose at most three atoms, within 5.5 Å of the defect. On that structure, r²SCAN, the screened hybrid HSE06 and the GGA PBEsol give each one's binding energy as the difference of two total energies (ΔSCF), without and with a whole core hole. Its electron leaves the cell, the valence electrons relax, and the atoms and the other core electrons are held. The hole has no spin, and there is no spin–orbit coupling. Such an energy holds a constant of the PAW file, so only its shift is given, from a reference in the same supercell. Our own code aligns each cell with the perfect one by its far atoms' core levels, and takes out the potential of a charged defect's images, as Kumagai and Oba's point charges (Phys. Rev. B 89, 195205) in the crystal's calculated static permittivity. Bader charges are from critic2, with the smooth valence density summed in the whole density's basins, so they can differ from all-electron ones. The warm-ups start from neutral atoms' density, which in a charged cell draws a harmless warning from VASP's mixer (BRMIX).", "definitions": "A positive shift is to a higher binding energy. It's that between two peaks of one sample, with one Fermi level, in the limit of few defects. A defect that moves the Fermi level also moves all the peaks together, which isn't counted. A charged defect's own potential is counted, with no screening by free carriers or by a nearby defect of the other sign. The initial-state part is from the Kohn–Sham core level in the ground state, and the screening part is the rest, which is negative where the electrons screen the hole better than at the reference. The final state is the one that an SCF with a closed shell reached, and there are no satellites, widths or intensities. Few atoms lie beside a dilute defect, so a shift doesn't show that its peak could be seen. A small v is a vacancy.", "lab_check": "This method missed its lab check, whose mark was a mean miss of 25%. On 36 shifts of a host's atom with one or two known bonds changed, r²SCAN's mean miss was 0.63 eV, or 56% of the measured shifts' mean size (59% in HSE06 and 52% in PBEsol). Of the 34 that were measured at 0.3 eV or more, it gave 33 the right sign and 1 almost no shift, but it gave the smaller shift of Si–H in silicon the wrong sign. All are lines of O, C, Si, Ge or As, so no metal's line was checked, and none was measured at a lone defect in a bulk crystal. They are of the same bond at a surface, at an interface or in a film, where its strain, screening and charge differ. Our shift was too large in 13 of the 14 where our defect was charged (mostly O–H), and too small in 15 of the 22 where it was neutral. On 6 shifts between two forms of a guest, mostly in heavily doped or implanted samples, r²SCAN's mean miss was 2.55 eV (89%), with every sign right. Most of that miss is from two shifts in SiO₂ between forms of opposite charge, which it made about 2.5 times too large.", "known_error": "In our tests in r²SCAN, a cell about twice as large moved 35 shifts at 16 charged defects by a mean 0.02 eV (1.5% of their mean size) and at most 0.08, and 12 shifts at 6 neutral ones by a mean 0.04 eV (6%) and at most 0.15, at a deep defect in silicon. A cutoff of 600 eV with harder PAW files for the light elements moved 20 shifts by a mean 0.01 eV (0.7%). Like atoms' core levels in the perfect cells differ by up to 0.04 eV, and mostly by under 0.01, so a shift of under 0.1 eV means little. Searching 61 defects again, with three times the random moves, found a lower state at 7 of their 183 stable charges (4%).", "lines": [{"line": "Sb 3d", "atom": "Sb1", "which": "the defect's own Sb", "neighbours_in_r²SCAN": "6 O at 1.86 to 2.05 Å", "Bader_charge_in_r²SCAN_e": 3.12, "against": "the line of Sb_Ge(+1) in the same crystal", "shift_eV": {"r²SCAN": -1.82, "HSE06": -1.83, "PBEsol": -1.75}, "agreement_between_methods": "The three methods agree on the sign. They span 0.08 eV, or 4% of their mean size.", "parts_in_r²SCAN_eV": {"initial_state": -1.84, "screening": 0.02}, "alignment_and_images_included_in_r²SCAN_eV": -1.22, "reference_sites_in_r²SCAN": [{"neighbours": "6 O at 1.95 to 1.96 Å", "Bader_charge_e": 3.13}]}, {"line": "O 1s", "atom": "O2", "which": "the O whose bonds the defect changes most, or one of several such, which is on or near a site of its own, 1.9 Å from the nearest part of the defect", "neighbours_in_r²SCAN": "1 Ge at 1.77 Å and 1 Sb at 1.86 Å", "Bader_charge_in_r²SCAN_e": -1.24, "against": "the line of O in the perfect crystal", "shift_eV": {"r²SCAN": -2.1, "HSE06": -2.13, "PBEsol": -2.03}, "agreement_between_methods": "The three methods agree on the sign. They span 0.10 eV, or 5% of their mean size.", "parts_in_r²SCAN_eV": {"initial_state": -2.21, "screening": 0.11}, "alignment_and_images_included_in_r²SCAN_eV": -0.85, "reference_sites_in_r²SCAN": [{"neighbours": "3 Ge at 1.88 to 1.91 Å", "Bader_charge_e": -1.29}]}, {"line": "O 1s", "atom": "O5", "which": "of the O at and around the defect, the one with the largest initial-state shift, which is on or near a site of its own, 2.0 Å from the nearest part of the defect", "neighbours_in_r²SCAN": "2 Ge at 1.75 to 1.76 Å", "Bader_charge_in_r²SCAN_e": -1.27, "against": "the line of O in the perfect crystal", "shift_eV": {"r²SCAN": -2.64, "HSE06": -2.69, "PBEsol": -2.53}, "agreement_between_methods": "The three methods agree on the sign. They span 0.16 eV, or 6% of their mean size.", "parts_in_r²SCAN_eV": {"initial_state": -2.84, "screening": 0.2}, "alignment_and_images_included_in_r²SCAN_eV": -0.8, "reference_sites_in_r²SCAN": [{"neighbours": "3 Ge at 1.88 to 1.91 Å", "Bader_charge_e": -1.29}]}], "structure_in_r²SCAN": {"shape": "One Sb lies on a 6-fold site of Ge, with 6 O at 1.86 to 2.05 Å. A 6-fold site of Ge is empty, 2.68 Å from the Sb.", "largest_force_eV_per_Å": 0.02, "triplet_above_the_closed_shell_at_this_structure_and_k_point_eV": 2.94, "nearest_and_most_shifted_atoms": {"columns": "atom, x, y and z (Å from the defect's middle), Bader charge (e), and initial-state shift (eV; Ge 2p, O 1s and Sb 3d) from its own site in the perfect crystal, or for one of the defect's own atoms from its reference", "rows": ["Sb1 0.000 0.000 -1.339 +3.12 -1.84", "O2 0.957 -0.956 -0.061 -1.24 -2.21", "O3 -0.956 0.957 -0.061 -1.24 -2.21", "O4 0.913 -0.913 2.840 -1.27 -2.84", "O5 -0.913 0.913 2.841 -1.27 -2.84", "O6 1.397 1.397 -1.513 -1.31 -0.54", "O7 -1.397 -1.397 -1.513 -1.31 -0.54", "O8 1.414 1.414 1.324 -1.20 -2.41", "O9 -1.414 -1.414 1.324 -1.20 -2.41", "O10 -0.866 0.867 -2.978 -1.30 -0.58", "O11 0.867 -0.867 -2.978 -1.30 -0.58", "Ge12 0.000 0.000 4.036 +2.58 -1.62", "Ge13 0.000 0.000 -4.402 +2.57 -0.44", "Ge14 2.151 -2.151 2.784 +2.57 -1.19", "Ge15 -2.151 2.151 2.784 +2.57 -1.19", "Ge16 -2.210 2.210 -0.083 +2.58 -1.08"]}, "references": {"Sb_Ge(+1)": "One Sb lies on a 6-fold site of Ge, with 6 O at 1.95 to 1.96 Å."}, "primitive_cell_Å": ["0.0000 0.0000 2.8701", "4.4116 0.0000 0.0000", "0.0000 4.4116 0.0000"], "supercell_matrix": [[3, 0, 2], [-3, 2, 0], [-3, 0, 2]], "nearest_image_Å": 12.3}, "run_times": ["r²SCAN relaxation in VASP, with core levels and a triplet's single point, 2 runs (143 to 144 atoms): 989 to 1,356 s each on 16 vCPUs (AMD EPYC, Intel Xeon).", "r²SCAN relaxation of the perfect cell in VASP, with core levels (144 atoms): 446 s on 16 vCPUs (AMD EPYC).", "r²SCAN single point in VASP, and its Bader charges in critic2, 3 runs (143 to 144 atoms): 471 to 547 s each on 16 vCPUs (AMD EPYC, Intel Xeon).", "r²SCAN single points without a core hole and with each, in VASP, from a semilocal warm-up, 3 runs (143 to 144 atoms): 425 to 1,330 s each on 16 vCPUs (AMD EPYC, Intel Xeon).", "HSE06 single point without a core hole, in VASP, from a semilocal warm-up, 3 runs (143 to 144 atoms): 1,291 to 1,654 s each on 16 vCPUs (AMD EPYC, Intel Xeon).", "HSE06 single point with a core hole, in VASP, from a semilocal warm-up, 5 runs (143 to 144 atoms): 1,041 to 2,233 s each on 16 vCPUs (AMD EPYC, Intel Xeon).", "PBEsol single points without a core hole and with each, in VASP, from a semilocal warm-up, 3 runs (143 to 144 atoms): 307 to 956 s each on 16 vCPUs (AMD EPYC).", "PBEsol single point without a core hole, in VASP, from a semilocal warm-up (144 atoms): 263 s on 16 vCPUs (AMD EPYC)."]}